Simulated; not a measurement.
{"title": "First ligand exchange, on α-cristobalite SiO₂(101) with 4.9 single silanols per nm²: SiCl₄ binds at O–H and loses Cl as HCl, helped by one NH₃ from the gas, which leaves bound to the hydrogen halide", "sort": "first ligand exchange", "process": "Steps of this sort occur in a precursor's half-cycle of atomic layer deposition. These molecules and this surface are one of many combinations that were calculated for comparison, and need not be a working process.", "equation": "O–H* + SiCl₄ + NH₃ → O–SiCl₃* + NH₃·HCl", "notation": "A star marks what is bound to the surface. Energies from the gas include the helping molecule's own adsorption.", "surface": "α-cristobalite SiO₂(101) with 4.9 single silanols per nm²", "molecules": ["SiCl₄, silicon tetrachloride", "NH₃, ammonia"], "series": [{"series": "on α-cristobalite SiO₂(101) with 4.9 single silanols per nm²: MCl₄ binds at O–H and loses Cl as HCl, helped by one NH₃ from the gas, which leaves bound to the hydrogen halide", "what_changes": "the central atom M", "here": "Si"}, {"series": "on α-cristobalite SiO₂(101) with 4.9 single silanols per nm²: SiL₄ binds at O–H and loses L as HL, helped by one NH₃ from the gas, which leaves bound to the hydrogen halide", "what_changes": "the ligand L", "here": "Cl"}, {"series": "on α-cristobalite SiO₂(101) with 4.9 single silanols per nm²: a precursor of Si binds at O–H and loses Cl as HCl, helped by one NH₃ from the gas, which leaves bound to the hydrogen halide", "what_changes": "the rest of the precursor", "here": "SiCl₄"}, {"series": "on α-cristobalite SiO₂(101) with 4.9 single silanols per nm²: SiCl₄ binds at O–H and loses Cl as HCl, with or without a helper, whose own adsorption counts in energies from the gas", "what_changes": "the helping molecule", "here": "one NH₃ from the gas, which leaves bound to the hydrogen halide"}], "method": {"slab": "The slab was cut from the bulk crystal, with two sheets of tetrahedra. Its lowest layers are held at the bulk's places, and their cut bonds are capped with H. Its top was annealed with the learned potential PET-MAD-S 1.6, and r²SCAN+rVV10 then chose among several forms. The cell has r²SCAN+rVV10's own lattice constants. For this record DFT relaxed all but the 40 held atoms of the slab's 112 (Si₃₂H₁₆O₆₄), in a periodic cell of 12.86 by 12.86 Å at 99° (1.63 nm²) that is 25 Å high. Any DFT that went into making the slab beforehand, as for its lattice constants, was done in our DFT code, another plane-wave PAW code.", "dft": "Plane-wave PAW DFT in VASP 6.6.1, with a cutoff of 500 eV, the Γ point alone, Gaussian smearing of 0.01 eV and a dipole correction. Each gas is one molecule in a box, at the same cutoff. The PAW datasets are VASP's Cl_h, H_GW, N_GW_new, O_GW_new and Si, whose projectors are applied in real space on slabs. Structures were converged on r²SCAN+rVV10's own forces, to 0.03 eV/Å unless a doubt says otherwise, by our optimiser, in which a learned potential only chooses the next point. Each energy is then a single point from a fresh start, with its total moment held at a whole number. Where a closed shell on a slab had orbitals that polarise easily, or a narrow gap, a start with opposed moments was tried too, and a triplet if that won, if the gap was narrow or, in r²SCAN+rVV10, if one atom had filled and empty levels close together. A molecule with a small gap was tried at other total moments. Other methods began from r²SCAN+rVV10's moments, and on a slab kept an open shell's total. The lowest state is given, and that search can miss a lower one. The values in HSE06-D3(BJ), rev-vdW-DF2 and RPBE are such single points on r²SCAN+rVV10's structures, and not those methods' own minima or saddles. RPBE has no dispersion term, so can put a state that dispersion binds, as it does a large adsorbed molecule, far too high. Short launches in RPBE start each run, seed its spins, and print the charges of r²SCAN+rVV10's orbitals, which they then hold still. Their energies and forces, of which VASP can warn, aren't used.", "search": "Paths were searched with the potential PET-MAD (PET-MAD-S 1.6, learned from r²SCAN without spin), with D3(BJ) added. From 4 choices of reacting atoms it relaxed 224 poses with the bonds half made, tried to climb from 32 of them to saddles, and drove the bonds from 20 other starts, and found 25 paths, repeats included. A second learned potential made 156 further searches for saddles and relaxed 200 poses of the adsorbed gas. The path that is given began as the second potential's proposal. 7 of the lowest paths were then tried in DFT. The record gives one that runs downhill from the gas if there is one, and otherwise the lowest, preferring those without side reactions. Each saddle has a negative curvature in DFT, and was followed down on both sides. A lower path, or another reaction altogether, may exist. Any barrier between the gas and the path's start wasn't searched for in DFT.", "clusters": "A value “on a cluster” is the slab's in HSE06-D3(BJ), plus the named method's less HSE06-D3(BJ)'s on H7Cl4NOSi2, which is cut from each structure around the reacting atoms, with H on its 3 cut bonds. A gas is its own cluster. Those runs are PySCF's, all-electron and scalar-relativistic (X2C), with density fitting and no counterpoise correction. The functionals are in x2c-TZVPPall with added diffuse functions, and the VV10 and rVV10 terms are evaluated on densities that were converged without them. CCSD(T) is on restricted Hartree–Fock orbitals in x2c-TZVPPall, with a frozen core, and without the empty natural orbitals that MP2 and HSE06 hardly fill. MP2 adds those orbitals and the step to x2c-QZVPPall with diffuse functions, without extrapolating. Whatever the cluster leaves out, such as most of a molecule's binding by dispersion, stays the hybrid's. As a test of the cut, the change from r²SCAN+rVV10 to HSE06-D3(BJ) in the barrier differs by 0.11 eV between cluster and slab, or 25% of that value. In six other cases, ωB97M-V's values on a cluster lay a mean 0.07 eV (6%) from its values on the whole slab in our DFT code, mostly binding more, and 0.19 eV (25%) for one adsorption.", "zero_point_terms": "They are harmonic, from the vibrations of 12 atoms at and around the reacting bonds, with all the others held. Each is for r²SCAN+rVV10's own states, and needn't suit a method whose value is between others. DFT's are from central differences of 0.03 Å, which soften the turning of an X–H, so that a free H₂'s or HF's reads up to about 200i cm⁻¹. "}, "known_errors": ["This sort of step missed our check against measurements. Against 4 measured apparent activation energies, of silanes with silica's OH and of water with Al–CH₃, with zero-point terms added, r²SCAN+rVV10 was off by 0.27 eV on average (31% of their mean size), and too low in 2. On the same structures the error was 0.26 eV (30%) in HSE06-D3(BJ), 0.28 eV (33%) in rev-vdW-DF2, 0.48 eV (56%) in RPBE. Of 5 differences over 0.3 eV between those cases, r²SCAN+rVV10 had the right sign in 3, and was off by 0.45 eV (55%) on average. One reference was measured in supercritical CO₂, and one is our slope through two measured rates. No barrier of a metal precursor, or on a nitride, was checked. As a rough test of energies, one molecule's ligand exchanges in r²SCAN+rVV10 released this share of a whole cycle's measured heat, which includes the film's condensation: 72% for Al₂O₃. These checks, and any counts of repeated searches, are from calculations in our DFT code, another code. On our DFT code's structures for 81 cases, VASP's barriers and energies differed from that code's by a mean 0.016 eV in r²SCAN+rVV10 (1.4% of their mean size), by 0.009 eV or less in HSE06-D3(BJ) and RPBE (under 1%), and by 0.031 eV in rev-vdW-DF2 (3%). In the 38 quickest of 64 cases that were repeated whole, r²SCAN+rVV10's values differed by a median 0.013 eV (1%). But three of those searches ended with another path or site, and had values up to fourfold, or 1.5 eV, apart.", "In 97 random steps of this kind, searched with one potential, a second search with twice the tries found a path more than 0.1 eV lower, or one with no barrier, in 16, where barriers averaged 0.9 eV. Three slower ones hadn't ended, and neither search can find a mechanism that wasn't among its routes.", "In our DFT code, a finer k-mesh moved barriers and reaction energies by under 0.01 eV on average (under 1%), and by 0.17 eV at most.", "Energies are electronic ones, extrapolated to no smearing, with no zero-point, thermal or entropy terms and no spin–orbit coupling. They hold for this slab and coverage, and the slab's size wasn't varied for this case."], "reacting_bonds": {"site_and_mechanism": "at an OH bonded to one Si, with that group's own hydrogen, with NH₃ taking the proton", "bonds_to_form": ["Si113–O105"], "bonds_to_break": ["O105–H109", "Si113–Cl115"], "pairs_that_the_search_drew_together": ["H109–N118", "H109–Cl115"]}, "outcome": "Two saddles were found on the path. The path's largest rise is from the path's end to the products apart.", "values": [{"quantity": "barrier", "definition": "The energy of saddle 1 less that of the adsorbed complex. It's the path's largest rise from a minimum to a later saddle. The path itself starts 0.15 eV above the latter, and no barrier between those two was calculated.", "eV": {"r²SCAN+rVV10": 0.42, "CCSD(T) on a cluster": 0.45, "HSE06-D3(BJ)": 0.4, "rev-vdW-DF2": 0.39, "RPBE": 0.58, "ωB97M-V on a cluster": 0.38}, "agreement": "The slab's 3 methods with dispersion span 0.03 eV, or 7% of r²SCAN+rVV10's value.", "zero_point_term_to_add_eV": {"r²SCAN+rVV10": -0.04}}, {"quantity": "saddle's energy from the gas", "definition": "The energy of saddle 1 less that of the reactants apart. It's negative where the saddle lies below the gas's level.", "eV": {"r²SCAN+rVV10": -0.8, "CCSD(T) on a cluster": -0.7, "HSE06-D3(BJ)": -0.87, "rev-vdW-DF2": -0.76, "RPBE": 0.43, "ωB97M-V on a cluster": -0.8}, "agreement": "The slab's 3 methods with dispersion agree on the sign, and span 0.11 eV, or 14% of r²SCAN+rVV10's value. RPBE, without dispersion, has the opposite sign to r²SCAN+rVV10.", "zero_point_term_to_add_eV": {"r²SCAN+rVV10": 0.05}}, {"quantity": "reverse barrier", "definition": "The energy of saddle 1 less that of the path's end. It's the largest such rise on the way back from the path's end.", "eV": {"r²SCAN+rVV10": 1.41, "CCSD(T) on a cluster": 1.45, "HSE06-D3(BJ)": 1.35, "rev-vdW-DF2": 1.25, "RPBE": 1.06, "ωB97M-V on a cluster": 1.42}, "agreement": "The slab's 3 methods with dispersion span 0.16 eV, or 11% of r²SCAN+rVV10's value.", "zero_point_term_to_add_eV": {"r²SCAN+rVV10": -0.14}}, {"quantity": "largest rise", "definition": "Each method's own largest rise from one state to a later one, between the reactants and the products, among the states that it calculated. In r²SCAN+rVV10 it's from the path's end to the products apart.", "eV": {"r²SCAN+rVV10": 1.24, "CCSD(T) on a cluster": 1.19, "HSE06-D3(BJ)": 1.21, "rev-vdW-DF2": 1.14, "RPBE": 0.58, "ωB97M-V on a cluster": 1.28}, "agreement": "The slab's 3 methods with dispersion span 0.10 eV, or 8% of r²SCAN+rVV10's value.", "zero_point_term_to_add_eV": {"r²SCAN+rVV10": -0.2}}, {"quantity": "adsorption energy", "definition": "The energy of the adsorbed complex less that of the reactants apart. It's negative where the gas binds, before it reacts. Only places near the reacting sites were searched.", "eV": {"r²SCAN+rVV10": -1.22, "CCSD(T) on a cluster": -1.15, "HSE06-D3(BJ)": -1.27, "rev-vdW-DF2": -1.15, "RPBE": -0.15, "ωB97M-V on a cluster": -1.17}, "agreement": "The slab's 3 methods with dispersion agree on the sign, and span 0.12 eV, or 10% of r²SCAN+rVV10's value. RPBE, without dispersion, has the same sign as r²SCAN+rVV10.", "zero_point_term_to_add_eV": {"r²SCAN+rVV10": 0.1}}, {"quantity": "reaction energy", "definition": "The energy of the products apart less that of the reactants apart. It's negative where the step releases energy. The surface after was relaxed from this path's end, and may not be in its lowest form.", "eV": {"r²SCAN+rVV10": -0.96, "CCSD(T) on a cluster": -0.95, "HSE06-D3(BJ)": -1.01, "rev-vdW-DF2": -0.87, "RPBE": -0.42, "ωB97M-V on a cluster": -0.94}, "agreement": "The slab's 3 methods with dispersion agree on the sign, and span 0.14 eV, or 15% of r²SCAN+rVV10's value. RPBE, without dispersion, has the same sign as r²SCAN+rVV10.", "zero_point_term_to_add_eV": {"r²SCAN+rVV10": -0.01}}, {"quantity": "reaction energy to the lowest product found", "definition": "The same equation's energy, to the lowest product of a separate search over sites and conformers, which a learned potential proposed and DFT relaxed. No path to that product was calculated. This case's series take this value. Its route or site, before it relaxed: at an OH bonded to one Si, with that group's own hydrogen, with NH₃ taking the proton. In it O98 is bonded to Si113 and Si74; Si113 is bonded to O98, Cl115, Cl117 and Cl116.", "eV": {"r²SCAN+rVV10": -1.01, "HSE06-D3(BJ)": -1.08, "rev-vdW-DF2": -0.92, "RPBE": -0.39}, "agreement": "The slab's 3 methods with dispersion agree on the sign, and span 0.16 eV, or 16% of r²SCAN+rVV10's value. RPBE, without dispersion, has the same sign as r²SCAN+rVV10."}, {"quantity": "reaction energy before anything leaves", "definition": "The energy of the path's end less that of the reactants apart.", "eV": {"r²SCAN+rVV10": -2.2, "CCSD(T) on a cluster": -2.15, "HSE06-D3(BJ)": -2.22, "rev-vdW-DF2": -2.01, "RPBE": -0.63, "ωB97M-V on a cluster": -2.22}, "agreement": "The slab's 3 methods with dispersion agree on the sign, and span 0.21 eV, or 10% of r²SCAN+rVV10's value. RPBE, without dispersion, has the same sign as r²SCAN+rVV10.", "zero_point_term_to_add_eV": {"r²SCAN+rVV10": 0.19}}, {"quantity": "desorption energy of what leaves", "definition": "The energy of the products apart less that of the path's end. It includes the surface's relaxation afterwards, and no barrier to it was searched for.", "eV": {"r²SCAN+rVV10": 1.24, "CCSD(T) on a cluster": 1.19, "HSE06-D3(BJ)": 1.21, "rev-vdW-DF2": 1.14, "RPBE": 0.21, "ωB97M-V on a cluster": 1.28}, "agreement": "The slab's 3 methods with dispersion agree on the sign, and span 0.10 eV, or 8% of r²SCAN+rVV10's value. RPBE, without dispersion, has the same sign as r²SCAN+rVV10.", "zero_point_term_to_add_eV": {"r²SCAN+rVV10": -0.2}}], "rate_constants": {"about": "log₁₀ of rates in s⁻¹ over one saddle at one site, by harmonic transition-state theory. Each takes its method's energies, and r²SCAN+rVV10's quantum vibrations of the atoms that the zero-point terms cover, with those under 50 cm⁻¹ raised to that. The spread is that of the methods with dispersion. It isn't the whole error, since tunnelling, other paths, anharmonic motion and the other atoms' entropy are left out. None is given where a barrier is too low for the theory, or from a molecule that the method binds by under 3kT. They haven't been checked against measurements, and aren't rates of growth or etching.", "tables": [{"of": "From the adsorbed complex over saddle 1. The molecule can desorb instead, so this doesn't rank gases by how readily they react. Another stretch of the step rises by more than this barrier, so the whole step can be slower.", "rates": [{"celsius": 100, "log10_per_second": {"r²SCAN+rVV10": 6.0, "CCSD(T) on a cluster": 5.6, "HSE06-D3(BJ)": 6.3, "rev-vdW-DF2": 6.4, "RPBE": null, "ωB97M-V on a cluster": 6.6}, "spread_in_decades": 1.0}, {"celsius": 200, "log10_per_second": {"r²SCAN+rVV10": 7.0, "CCSD(T) on a cluster": 6.7, "HSE06-D3(BJ)": 7.3, "rev-vdW-DF2": 7.4, "RPBE": null, "ωB97M-V on a cluster": 7.5}, "spread_in_decades": 0.8}, {"celsius": 300, "log10_per_second": {"r²SCAN+rVV10": 7.7, "CCSD(T) on a cluster": 7.4, "HSE06-D3(BJ)": 7.9, "rev-vdW-DF2": 8.0, "RPBE": null, "ωB97M-V on a cluster": 8.1}, "spread_in_decades": 0.7}, {"celsius": 400, "log10_per_second": {"r²SCAN+rVV10": 8.2, "CCSD(T) on a cluster": 8.0, "HSE06-D3(BJ)": 8.4, "rev-vdW-DF2": 8.4, "RPBE": null, "ωB97M-V on a cluster": 8.5}, "spread_in_decades": 0.5}]}, {"of": "Backwards from the path's end over saddle 1. The molecule can desorb instead, so this doesn't rank gases by how readily they react.", "rates": [{"celsius": 100, "log10_per_second": {"r²SCAN+rVV10": -4.9, "CCSD(T) on a cluster": -5.5, "HSE06-D3(BJ)": -4.1, "rev-vdW-DF2": -2.8, "RPBE": null, "ωB97M-V on a cluster": -5.0}, "spread_in_decades": 2.7}, {"celsius": 200, "log10_per_second": {"r²SCAN+rVV10": -1.2, "CCSD(T) on a cluster": -1.7, "HSE06-D3(BJ)": -0.6, "rev-vdW-DF2": 0.4, "RPBE": null, "ωB97M-V on a cluster": -1.4}, "spread_in_decades": 2.1}, {"celsius": 300, "log10_per_second": {"r²SCAN+rVV10": 1.2, "CCSD(T) on a cluster": 0.8, "HSE06-D3(BJ)": 1.7, "rev-vdW-DF2": 2.6, "RPBE": null, "ωB97M-V on a cluster": 1.1}, "spread_in_decades": 1.8}, {"celsius": 400, "log10_per_second": {"r²SCAN+rVV10": 2.9, "CCSD(T) on a cluster": 2.6, "HSE06-D3(BJ)": 3.3, "rev-vdW-DF2": 4.0, "RPBE": null, "ωB97M-V on a cluster": 2.8}, "spread_in_decades": 1.4}]}]}, "notes": ["Where two minima follow each other on the path, the saddle between them wasn't located. They can differ in conformation or in bonding.", "HSE06-D3(BJ)'s exact exchange is on VASP's coarser grid (PRECFOCK = Fast). "], "states": {"about": "All of these are r²SCAN+rVV10's, unless a key names another method. An atom's number is its place in the cell, and a bonded neighbour is any atom within about 1.3 times the sum of the covalent radii, which at a saddle can be a mere contact. Energies count from the surface before the step, with any arriving gas far away. An imaginary wavenumber is from DFT's curvature along a direction that the optimiser's model gave, so its size is roughly a lower limit. Stiff vibrations are the harmonic ones above 1300 cm⁻¹, of the atoms around the reacting bonds alone. A slab's gap and edges are those of the whole thin slab at its k-points, surface states and underside included, so they aren't the material's own. Where a molecule has no bound empty level, its LUMO is a state of its box. The dipole is the whole cell's, and is positive where its positive end is on top. Bader's charges are from VASP's smooth valence density, in basins that critic2 found, and in tests lay up to 0.23 e from those of our DFT code (about 6% of Si's, and 10% of H's). ", "in_order": [{"state": "the surface before the step", "is": "a minimum", "lengths_Å": {"O105–H109": 0.96}, "stiff_vibrations_per_cm": [3772], "bonded_neighbours_Å": {"O105": "H109 0.96, Si81 1.63", "H109": "O105 0.96"}, "bader_charges_e": {"O105": -1.47, "H109": 0.68}, "gap_eV": {"r²SCAN+rVV10": 6.71, "HSE06-D3(BJ)": 7.75}, "band_edges_from_the_vacuum_eV": {"r²SCAN+rVV10": {"highest_filled": -8.31, "lowest_empty": -1.59}, "HSE06-D3(BJ)": {"highest_filled": -9.19, "lowest_empty": -1.44}}, "dipole_e_Å": -0.1}, {"state": "the first arriving gas", "is": "a molecule of SiCl₄", "lengths_Å": {"Si113–Cl115": 2.02}, "bonded_neighbours_Å": {"Si113": "Cl115 2.02, Cl117 2.02, Cl116 2.02, Cl114 2.02", "Cl115": "Si113 2.02"}, "bader_charges_e": {"Si113": 2.91, "Cl115": -0.73}, "homo_lumo_gap_eV": {"r²SCAN+rVV10": 7.12, "HSE06-D3(BJ)": 7.92}}, {"state": "the second arriving gas", "is": "a molecule of NH₃", "stiff_vibrations_per_cm": [1663, 1665, 3449, 3570, 3574], "bonded_neighbours_Å": {"N118": "H120 1.01, H119 1.01, H121 1.01"}, "bader_charges_e": {"N118": -1.23}, "homo_lumo_gap_eV": {"r²SCAN+rVV10": 6.21, "HSE06-D3(BJ)": 6.75}}, {"state": "the adsorbed complex", "is": "a minimum off the path, the lowest that was found with the gas whole, which may lie at another site", "energy_eV": -1.22, "lengths_Å": {"Si113–Cl115": 2.03, "N118–H109": 1.61, "N118–O105": 2.63}, "stiff_vibrations_per_cm": [1312, 1650, 1665, 2496, 3419, 3523, 3562], "bonded_neighbours_Å": {"O105": "H109 1.03, Si81 1.61", "H109": "O105 1.03", "Si113": "Cl116 2.01, Cl114 2.02, Cl117 2.03, Cl115 2.03", "Cl115": "Si113 2.03", "N118": "H119 1.01, H121 1.02, H120 1.02"}, "bader_charges_e": {"O105": -1.52, "H109": 0.66, "Si113": 2.89, "Cl115": -0.73, "N118": -1.29, "sum over the atoms from the gas": 0.1}, "gap_eV": {"r²SCAN+rVV10": 6.15, "HSE06-D3(BJ)": 7.11}, "dipole_e_Å": 0.13}, {"state": "the path's start", "is": "a minimum", "energy_eV": -1.07, "lengths_Å": {"Si113–O105": 3.53, "O105–H109": 1.03, "Si113–Cl115": 2.02, "H109–N118": 1.6, "H109–Cl115": 3.38}}, {"state": "saddle 1", "is": "a saddle", "energy_eV": -0.8, "lengths_Å": {"Si113–O105": 2.45, "O105–H109": 1.19, "Si113–Cl115": 2.04, "H109–N118": 1.3, "H109–Cl115": 2.86}, "angles_deg": {"H109–O105–Si113": 117, "Cl115–Si113–O105": 81}, "imaginary_wavenumber_per_cm": 219, "stiff_vibrations_per_cm": [1430, 1557, 1666, 1681, 3374, 3472, 3568], "bonded_neighbours_Å": {"O105": "H109 1.19, Si81 1.60", "H109": "O105 1.19, N118 1.30", "Si113": "Cl115 2.04, Cl116 2.04, Cl114 2.06, Cl117 2.08", "Cl115": "Si113 2.04", "N118": "H120 1.01, H121 1.02, H119 1.02, H109 1.30"}, "bader_charges_e": {"O105": -1.5, "H109": 0.62, "Si113": 2.87, "Cl115": -0.72, "N118": -1.34}, "gap_eV": {"r²SCAN+rVV10": 5.46, "HSE06-D3(BJ)": 6.45}, "dipole_e_Å": 0.04}, {"state": "intermediate 1", "is": "a minimum", "energy_eV": -1.61, "lengths_Å": {"Si113–O105": 1.67, "O105–H109": 1.77, "Si113–Cl115": 2.08, "H109–N118": 1.04, "H109–Cl115": 3.09}}, {"state": "intermediate 2", "is": "a minimum", "energy_eV": -1.73, "lengths_Å": {"Si113–O105": 1.65, "O105–H109": 2.85, "Si113–Cl115": 2.09, "H109–N118": 1.04, "H109–Cl115": 2.82}, "bonded_neighbours_Å": {"O105": "Si81 1.62, Si113 1.65", "H109": "N118 1.04", "Si113": "O105 1.65, Cl117 2.07, Cl115 2.09, Cl116 2.26, Cl114 2.28", "Cl115": "Si113 2.09", "N118": "H120 1.02, H121 1.03, H119 1.04, H109 1.04"}, "bader_charges_e": {"O105": -1.62, "H109": 0.55, "Si113": 2.94, "Cl115": -0.74, "N118": -1.35}, "gap_eV": {"r²SCAN+rVV10": 5.18, "HSE06-D3(BJ)": 5.93}, "dipole_e_Å": -0.32}, {"state": "saddle 2", "is": "a saddle", "energy_eV": -1.58, "lengths_Å": {"Si113–O105": 1.65, "O105–H109": 2.74, "Si113–Cl115": 2.24, "H109–N118": 1.04, "H109–Cl115": 2.86}, "angles_deg": {"H109–O105–Si113": 82, "Cl115–Si113–O105": 97}, "bonded_neighbours_Å": {"O105": "Si81 1.62, Si113 1.65", "H109": "N118 1.04", "Si113": "O105 1.65, Cl117 2.15, Cl116 2.16, Cl114 2.16, Cl115 2.24", "Cl115": "Si113 2.24", "N118": "H120 1.02, H109 1.04, H119 1.04, H121 1.04"}, "bader_charges_e": {"O105": -1.62, "H109": 0.55, "Si113": 2.92, "Cl115": -0.74, "N118": -1.33}, "gap_eV": {"r²SCAN+rVV10": 4.51, "HSE06-D3(BJ)": 5.36}, "dipole_e_Å": -0.31}, {"state": "the path's end", "is": "a minimum", "energy_eV": -2.2, "lengths_Å": {"Si113–O105": 1.62, "O105–H109": 2.56, "Si113–Cl115": 3.73, "H109–N118": 1.05, "H109–Cl115": 2.1}, "bonded_neighbours_Å": {"O105": "Si113 1.62, Si81 1.64", "H109": "N118 1.05", "Si113": "O105 1.62, Cl114 2.01, Cl117 2.03, Cl116 2.04", "Cl115": "none", "N118": "H120 1.02, H121 1.03, H119 1.03, H109 1.05"}, "bader_charges_e": {"O105": -1.62, "H109": 0.57, "Si113": 3.0, "Cl115": -0.75, "N118": -1.32}, "gap_eV": {"r²SCAN+rVV10": 5.05, "HSE06-D3(BJ)": 5.81}, "dipole_e_Å": -0.17}, {"state": "the surface after the step", "is": "a minimum", "lengths_Å": {"Si113–O105": 1.59}, "bonded_neighbours_Å": {"O105": "Si113 1.59, Si81 1.62", "Si113": "O105 1.59, Cl117 2.02, Cl114 2.02, Cl116 2.04"}, "bader_charges_e": {"O105": -1.62, "Si113": 3.01}, "gap_eV": {"r²SCAN+rVV10": 6.67, "HSE06-D3(BJ)": 7.73}, "band_edges_from_the_vacuum_eV": {"r²SCAN+rVV10": {"highest_filled": -8.25, "lowest_empty": -1.58}, "HSE06-D3(BJ)": {"highest_filled": -9.16, "lowest_empty": -1.44}}, "dipole_e_Å": -0.09}, {"state": "the leaving gas", "is": "a molecule of NH₄Cl", "lengths_Å": {"H109–N118": 1.58, "H109–Cl115": 1.38}, "stiff_vibrations_per_cm": [1652, 1655, 1740, 3457, 3584, 3588], "bonded_neighbours_Å": {"H109": "Cl115 1.38", "Cl115": "H109 1.38", "N118": "H120 1.01, H121 1.01, H119 1.01"}, "bader_charges_e": {"H109": 0.43, "Cl115": -0.55, "N118": -1.22}, "homo_lumo_gap_eV": {"r²SCAN+rVV10": 6.25, "HSE06-D3(BJ)": 6.59}}]}, "structures": {"about": "Positions in Å of the reacting groups and the atoms that hold them, with the vacuum along +z. The slab is periodic in its plane, so two bonded atoms may be printed a cell apart. The minima and saddles are r²SCAN+rVV10's.", "the path's start": "Si81 5.10 12.27 12.87; O105 5.07 11.74 14.37; H109 4.42 11.06 14.77; Si113 7.51 13.02 16.57; Cl114 6.64 14.66 15.78; Cl115 6.16 11.88 17.54; Cl116 8.46 11.94 15.15; Cl117 8.92 13.64 17.90; N118 3.47 9.95 15.43; H119 3.77 9.07 15.04; H120 3.49 9.87 16.44; H121 2.51 10.14 15.14", "saddle 1": "Si81 5.11 12.22 12.89; O105 5.04 11.81 14.44; H109 4.35 10.92 14.83; Si113 6.16 13.19 16.13; Cl114 5.10 14.66 15.15; Cl115 5.02 12.04 17.37; Cl116 7.79 12.25 15.31; Cl117 7.15 14.41 17.50; N118 3.60 9.94 15.22; H119 3.94 9.08 14.79; H120 3.62 9.84 16.23; H121 2.64 10.13 14.92", "saddle 2": "Si81 5.12 12.24 12.82; O105 4.95 11.76 14.36; H109 3.75 9.98 16.06; Si113 5.09 12.63 15.75; Cl114 4.89 14.73 15.27; Cl115 2.91 12.70 16.23; Cl116 5.22 11.09 17.27; Cl117 7.21 12.90 15.93; N118 3.24 9.45 15.33; H119 3.94 9.00 14.70; H120 2.65 8.74 15.75; H121 2.64 10.12 14.80", "the path's end": "Si81 5.18 12.32 12.78; O105 5.22 11.67 14.28; H109 3.17 10.75 15.51; Si113 6.13 12.07 15.56; Cl114 5.90 14.00 16.10; Cl115 2.46 12.71 15.73; Cl116 5.57 10.85 17.10; Cl117 8.09 11.72 15.20; N118 3.06 9.71 15.35; H119 3.84 9.31 14.80; H120 3.00 9.24 16.25; H121 2.18 9.64 14.83"}, "run_times": ["search for the step's paths with the learned potential PET-MAD and D3(BJ) (121 atoms): 5,132 s on 16 vCPUs (AMD EPYC).", "first guesses at the step's saddles with the learned potential PET-MAD and D3(BJ) (121 atoms): 474 s on 16 vCPUs (AMD EPYC).", "searches for saddles and their ends with a learned potential, and not DFT, 3 runs (121 atoms): 48 to 355 s each on one shared H100.", "relaxations with a learned potential, and not DFT, 2 runs (115 to 121 atoms): 30 to 46 s each on one shared H100.", "checks of the proposed structures with the learned potential PET-MAD and D3(BJ), 2 runs (121 atoms): 51 to 293 s each on 8 vCPUs (AMD EPYC, Intel Xeon).", "search for the lowest product with the learned potential PET-MAD and D3(BJ) (121 atoms): 413 s on 16 vCPUs (Intel Xeon).", "single points of a molecule or a capped cluster in HSE06-D3(BJ), ωB97M-V, r²SCAN+rVV10, in a triple-zeta basis, in PySCF, 10 runs (4 to 15 atoms): 7 to 144 s each on 8 vCPUs (AMD EPYC, Intel Xeon).", "CCSD(T) of a molecule or a capped cluster in a triple-zeta basis, with MP2 in a quadruple-zeta one, in PySCF, 5 runs (4 to 9 atoms): 7 to 112 s each on 8 vCPUs (AMD EPYC, Intel Xeon).", "CCSD(T) of a molecule or a capped cluster in a triple-zeta basis, with MP2 in a quadruple-zeta one, in PySCF, 5 runs (15 atoms): 386 to 603 s each on 16 vCPUs (AMD EPYC, Intel Xeon)."]}